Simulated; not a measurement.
{"formula": "VW14Mo", "space_group": "Cmmm", "property": "orbital make-up of the electronic states", "method": {"name": "r²SCAN, with Löwdin's projections of the states", "program": "our DFT code", "known_error": "In our tests on 61 crystals, our DFT code and VASP agreed within 0.05 eV on a centre and 1 point on a share nine times in ten, but another choice of orbitals often changes a share by 10 to 60% of itself, and typically moves a centre by 0.1 eV, or by 0.3 for an early metal's d and 0.7 for a metal's p."}, "notes": ["Our DFT code projects the states on free atoms' orbitals, made orthogonal by Löwdin's method, and our own script averages over energy, so counts and shares are approximate.", "A shell's centre is the mean energy of the middle 80% of its filled states, over all its element's atoms, and its marks are the means around their 10% and 90% points. Its count includes its share of the bonds, so a formally empty shell has one too.", "Energies are from the Fermi level, and states are counted down to −17 eV. A shell may have gaps between its marks, so its centre is a mean and needn't be a level. Weight in a distant band can pull a mark far out, and the centre too.", "Densities of states are of both spins, and are converged to about 5%, except beside narrow peaks and in dips. Those at the Fermi level are averaged over about 0.1 eV, so beside a steep edge they take in its tail.", "The rest of the states lies in shells that aren't named, such as most elements' outer s, or in no orbital, as between the atoms. Most metals' empty p shells aren't projected on, so their neighbours' counts and shares take in part of that weight.", "These states are calculated without spin–orbit coupling, which would split W 5d."], "values": {"filled_shells": {"V 3d": {"electrons_per_atom": 3.8, "centre_eV": -1.99, "lower_mark_eV": -4.3, "upper_mark_eV": -0.7}, "W 5d": {"electrons_per_atom": 4.9, "centre_eV": -3.14, "lower_mark_eV": -5.4, "upper_mark_eV": -1.3}, "Mo 4d": {"electrons_per_atom": 5.2, "centre_eV": -3.08, "lower_mark_eV": -5.2, "upper_mark_eV": -1.3}}, "states_at_the_fermi_level_per_eV_per_atom": 0.35, "mean_states_per_eV_per_atom_in_ranges_from_the_fermi_level": {"−1.5 to 0 eV": 0.57, "−0.3 to 0 eV": 0.4, "0 to 0.3 eV": 0.44, "0 to 1.5 eV": 0.64}, "shares_at_the_fermi_level_percent": {"W 5d": 70, "V 3d": 9, "Mo 4d": 5, "the rest": 15}, "states_at_the_fermi_level_per_eV_per_atom_of_its_element": {"V 3d": 0.51, "W 5d": 0.28, "Mo 4d": 0.3}}, "structure": {"cell": {"a": 6.313, "b": 8.933, "c": 8.922}, "sites": [["V", "2a", 0, 0, 0], ["W", "2c", 0.5, 0, 0.5], ["W", "2d", 0, 0, 0.5], ["W", "4e", 0.25, 0.25, 0], ["W", "4f", 0.25, 0.25, 0.5], ["W", "8n", 0, 0.2493, 0.2487], ["W", "8o", 0.2488, 0, 0.248], ["Mo", "2b", 0.5, 0, 0]], "relaxed_in": "r²SCAN", "starting_structure": "a calculated one from the Alexandria database"}, "ground_state": {"method": "r²SCAN", "program": "our DFT code", "energy_above_hull_meV_per_atom": 0, "magnetic_order": "none"}, "notes_on_the_results": {"notes": ["Within 1.5 eV of the Fermi level the density of states, per eV and atom and averaged over about 0.1 eV, is highest (1.06) at the lower end of that range. Within 1.5 eV of the Fermi level it is lowest (0.30) at −0.50 eV."]}, "run_times": {"this_property": ["Our DFT code, r²SCAN single point with density of states (16 atoms, 196 k-points, 1,352-point k-mesh for the density of states): 60 s on 16 vCPUs (AMD EPYC)."]}}